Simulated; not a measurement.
{"series": "Capture at the levels of Ir_Cd in zinc-blende CdTe", "what_changes": "the charge", "about": "These values are gathered from the members' own records, and the series may have further members that aren't given here. A pair of members is compared in the methods that have both. The methods disagree on it if two put it in opposite orders, each by more than any stated margin, and it's otherwise too close to tell if one is within that margin. Signs are counted likewise. A percentage is null where the mean size is within the margin. Agreement between methods doesn't show that they're right.", "quantities": [{"quantity": "the level above the valence band, in eV", "methods_and_checks": ["DFT, in supercells of 120 to 224 sites, with the screened hybrid HSE06, r²SCAN with 1/ε∞ of exact exchange (DD-r²SCAN), the middle-range hybrid HISS and plain r²SCAN. Each has its own band edges and its own curves, along the line between the two charges' minima. A small v is a vacancy. HSE06's levels passed their lab check, missing 55 measured ones, mostly in Si, Ge and GaN, by 0.13 eV on average (10% of the gap), while HISS's and r²SCAN's failed it. HSE06's differences within a host missed by 0.14 eV, nearly their own mean size, its only three in oxides were about 0.4 eV too shallow, and no gate oxide or silicon nitride was checked."], "members": [{"member": "(+2/+1)", "note": "Its own record has further notes.", "HSE06": 0.09, "DD-r²SCAN": 0.19, "HISS": 0.05, "r²SCAN": 0.03}, {"member": "(+1/0)", "note": "Its own record has further notes.", "HSE06": 0.4, "DD-r²SCAN": 0.47, "HISS": 0.33, "r²SCAN": 0.3}, {"member": "(0/-1)", "note": "It's outside the gap in r²SCAN.", "HSE06": 1.46, "DD-r²SCAN": 1.61, "HISS": 1.66, "r²SCAN": 1.23}], "agreement": {"margin": 0.03, "all methods": {"on_each_member's_sign": {"disagree": 0}, "on_each_pair's_order": {"agree": 3, "disagree": 0}}, "DD-r²SCAN against HSE06": {"on_each_member's_sign": {"agree": 3, "disagree": 0}, "on_each_pair's_order": {"agree": 3, "disagree": 0}, "mean_difference": 0.107, "mean_absolute_difference_as_percent_of_the_mean_size": 16.4, "mean_absolute_difference_in_changes_between_members_as_percent_of_their_mean_size": 5.8}, "HISS against HSE06": {"on_each_member's_sign": {"agree": 3, "disagree": 0}, "on_each_pair's_order": {"agree": 3, "disagree": 0}, "mean_difference": 0.03, "mean_absolute_difference_as_percent_of_the_mean_size": 15.9, "mean_absolute_difference_in_changes_between_members_as_percent_of_their_mean_size": 19.7}, "r²SCAN against HSE06": {"on_each_member's_sign": {"disagree": 0}, "on_each_pair's_order": {"agree": 3, "disagree": 0}, "mean_difference": -0.13, "mean_absolute_difference_as_percent_of_the_mean_size": 20.0, "mean_absolute_difference_in_changes_between_members_as_percent_of_their_mean_size": 12.4}}}, {"quantity": "the mean of the two charges' relaxation energies, in eV", "methods_and_checks": ["DFT, in supercells of 120 to 224 sites, with the screened hybrid HSE06, r²SCAN with 1/ε∞ of exact exchange (DD-r²SCAN), the middle-range hybrid HISS and plain r²SCAN. Each has its own band edges and its own curves, along the line between the two charges' minima. A small v is a vacancy. These missed their lab check: 20 in HSE06, mostly in GaN, were too large by 0.17 eV on average (53% of their mean), as an offset and not a factor, though changes within a host were good to 28%."], "members": [{"member": "(+2/+1)", "note": "Its own record has further notes.", "HSE06": 0.23, "DD-r²SCAN": 0.23, "HISS": 0.28, "r²SCAN": 0.16}, {"member": "(+1/0)", "note": "Its own record has further notes.", "HSE06": 0.25, "DD-r²SCAN": 0.25, "HISS": 0.29, "r²SCAN": 0.19}, {"member": "(0/-1)", "HSE06": 0.27, "DD-r²SCAN": 0.28, "HISS": 0.27, "r²SCAN": 0.23}], "agreement": {"margin": 0.03, "all methods": {"on_each_member's_sign": {"agree": 3, "disagree": 0}, "on_each_pair's_order": {"agree": 0, "disagree": 0, "too_close_to_tell": 3}}, "DD-r²SCAN against HSE06": {"on_each_member's_sign": {"agree": 3, "disagree": 0}, "on_each_pair's_order": {"disagree": 0}, "mean_difference": 0.00333, "mean_absolute_difference_as_percent_of_the_mean_size": 1.3, "mean_absolute_difference_in_changes_between_members_as_percent_of_their_mean_size": null}, "HISS against HSE06": {"on_each_member's_sign": {"agree": 3, "disagree": 0}, "on_each_pair's_order": {"agree": 0, "disagree": 0, "too_close_to_tell": 3}, "mean_difference": 0.03, "mean_absolute_difference_as_percent_of_the_mean_size": 12.0, "mean_absolute_difference_in_changes_between_members_as_percent_of_their_mean_size": null}, "r²SCAN against HSE06": {"on_each_member's_sign": {"agree": 3, "disagree": 0}, "on_each_pair's_order": {"disagree": 0}, "mean_difference": -0.0567, "mean_absolute_difference_as_percent_of_the_mean_size": 22.7, "mean_absolute_difference_in_changes_between_members_as_percent_of_their_mean_size": null}}}, {"quantity": "the classical barrier to capturing an electron, in eV, where the level is in the gap and the curves give one under 2.5", "methods_and_checks": ["DFT, in supercells of 120 to 224 sites, with the screened hybrid HSE06, r²SCAN with 1/ε∞ of exact exchange (DD-r²SCAN), the middle-range hybrid HISS and plain r²SCAN. Each has its own band edges and its own curves, along the line between the two charges' minima. A small v is a vacancy. These missed their lab check: half of 16 in HSE06 were 0.12 to 2.3 eV where the measured activation energy is under 0.09, so a high one doesn't show that the real capture is slow."], "members": [{"member": "(+2/+1)", "note": "Its own record has further notes. HSE06's, DD-r²SCAN's, HISS's and r²SCAN's rest on an extended curve."}, {"member": "(+1/0)", "note": "Its own record has further notes."}, {"member": "(0/-1)", "HSE06": 0.04, "DD-r²SCAN": 0.0, "HISS": 0.0}]}, {"quantity": "the classical barrier to capturing a hole, in eV, where the level is in the gap and the curves give one under 2.5", "methods_and_checks": ["DFT, in supercells of 120 to 224 sites, with the screened hybrid HSE06, r²SCAN with 1/ε∞ of exact exchange (DD-r²SCAN), the middle-range hybrid HISS and plain r²SCAN. Each has its own band edges and its own curves, along the line between the two charges' minima. A small v is a vacancy. These missed their lab check: half of 16 in HSE06 were 0.12 to 2.3 eV where the measured activation energy is under 0.09, so a high one doesn't show that the real capture is slow."], "members": [{"member": "(+2/+1)", "note": "Its own record has further notes.", "HSE06": 0.02, "DD-r²SCAN": 0.0, "HISS": 0.05, "r²SCAN": 0.03}, {"member": "(+1/0)", "note": "Its own record has further notes. HSE06's, DD-r²SCAN's, HISS's and r²SCAN's rest on an extended curve.", "HSE06": 0.04, "HISS": 0.01, "r²SCAN": 0.04}, {"member": "(0/-1)", "note": "HSE06's, DD-r²SCAN's and HISS's rest on an extended curve."}]}]}